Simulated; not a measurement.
{"formula": "K4UO5", "space_group": "P-1", "property": "relaxed structure and formation energy", "method": {"name": "r²SCAN", "program": "dft", "known_error": "On compounds of Pa to Cm in our tests, with or without rVV10, it missed over 50 measured formation enthalpies by 0.07 to 0.08 eV per atom and 147 volumes by 2.2% on average."}, "notes": ["A learned potential took the relaxation's first steps, and DFT finished it. No distortion of lower symmetry was looked for, except any that an order of spins or orbitals brings, so the crystal may be unstable against one.", "The values with spin–orbit coupling rest on a further run, with no atom moved. All the others leave it out. With Pa to Cm we haven't tested the coupling's effect on the formation energy against measurement, and it can differ much between functionals and between programs.", "The hull is built from a list of measured and predicted phases of these elements, in the same method. Most of those were relaxed by a learned potential and then loosely by DFT, which in a few left the potential's cell as it was.", "In our tests the cohesive energies of Th to Cm missed by up to 1 eV per atom.", "A label such as K1 counts that element's sites, in the structure's order.", "The formation energy is relative to bcc K, α-U and O₂ molecules.", "Uranium has no stable isotope, so this crystal is radioactive.", "Where empty 5f levels set the gap, that in r²SCAN can be far narrower than a hybrid functional's, and we haven't tested it against measurement.", "With spin–orbit coupling a gap in r²SCAN is usually too narrow, so it needn't be nearer the real one than the gap without."], "structure": {"cell": {"a": 6.451, "b": 6.474, "c": 9.714, "alpha": 108.86, "beta": 101.41, "gamma": 102.36}, "sites": [["K", "1a", 0, 0, 0], ["K", "1f", 0.5, 0, 0.5], ["K", "2i", 0.0008, 0.1979, 0.4031], ["K", "2i", 0.4813, 0.1963, 0.9034], ["K", "2i", 0.4963, 0.6113, 0.6973], ["U", "2i", 0.0055, 0.5949, 0.1963], ["O", "2i", 0.1814, 0.4305, 0.0352], ["O", "2i", 0.198, 0.2554, 0.6931], ["O", "2i", 0.1984, 0.716, 0.8415], ["O", "2i", 0.2068, 0.9077, 0.2362], ["O", "2i", 0.2113, 0.592, 0.3896]], "relaxed_in": "r²SCAN", "before_relaxation": {"source": "a calculated one from the Materials Project", "space_group": "P-1", "cell": {"a": 6.45, "b": 6.474, "c": 9.711, "alpha": 108.89, "beta": 101.46, "gamma": 102.29}, "sites": [["K", "1a", 0, 0, 0], ["K", "1f", 0.5, 0, 0.5], ["K", "2i", 0.0015, 0.1985, 0.4032], ["K", "2i", 0.4811, 0.1946, 0.9031], ["K", "2i", 0.4964, 0.6108, 0.6977], ["U", "2i", 0.0057, 0.5953, 0.1962], ["O", "2i", 0.1814, 0.4307, 0.0354], ["O", "2i", 0.1973, 0.2545, 0.6931], ["O", "2i", 0.1982, 0.7155, 0.8414], ["O", "2i", 0.2069, 0.9082, 0.2363], ["O", "2i", 0.211, 0.5926, 0.3897]]}}, "values": {"formation_energy_eV_per_atom": -2.471, "energy_above_hull_meV_per_atom": 0, "cohesive_energy_eV_per_atom": 4.78, "band_gap_eV": 2.41, "gap_is_direct": false, "least_direct_gap_eV": 2.43, "density_g_per_cm3": 4.39, "volume_Å3_per_atom": 17.95, "magnetic_order": "none", "formation_energy_with_spin_orbit_eV_per_atom": -2.496, "band_gap_with_spin_orbit_eV": 2.15, "least_direct_gap_with_spin_orbit_eV": 2.17, "dimensions_of_bonding": 3, "is_polar": false, "nearest_neighbours_Å": {"U–O": 2.03, "K–O": 2.62}, "neighbours": {"K1": "6 O (2 at 2.66, 2 at 2.71 and 2 at 2.72 Å)", "K2": "6 O (2 at 2.62, 2 at 2.67 and 2 at 3.30 Å)", "K3": "6 O at 2.68 to 2.81 Å", "K4": "6 O at 2.64 to 3.05 Å", "K5": "6 O (3 at 2.64 to 2.67 and 3 at 3.07 to 3.13 Å)", "U": "6 O at 2.03 to 2.27 Å [UO₆ octahedron, uneven bonds, angles 74 to 96°]", "O1": "2 U at 2.24 and 2.27 Å (106° apart) and 4 K at 2.66 to 3.12 Å", "O2": "1 U at 2.06 Å and 5 K (4 at 2.64 to 2.72 and 1 at 3.30 Å)", "O3, O4 and O5": "1 U at 2.03 to 2.08 Å and 5 K at 2.62 to 3.13 Å"}, "shortest_distances_of_other_pairs_Å": {"K–K": 3.52, "U–U": 3.59, "K–U": 3.67}, "lowest_mixture_of_other_formulas": [{"formula": "K6UO6", "space_group": "R-3", "share_of_atoms": 0.65, "formation_energy_eV_per_atom": -2.201, "structure_is_by_analogy": true}, {"formula": "K2UO4", "space_group": "I4/mmm", "share_of_atoms": 0.35, "formation_energy_eV_per_atom": -2.853, "structure_is_from": "the Materials Project"}], "energy_above_that_mixture_meV_per_atom": -42}, "notes_on_the_results": {"notes": ["Through its 6 O, U shares an edge with 1 U. That count leaves out K.", "Learned potentials relaxed some other structures of this formula and put them higher, and DFT didn't calculate them, so one may still be lower. The nearest is in space group I4/m, and is estimated to lie about 30 meV per atom higher.", "The relaxed crystal is itself among the listed phases, one from the Materials Project, and the Materials Project or the COD lists a sample in its space group.", "No moments survive from a start with parallel spins.", "The band gap is indirect, from the zone-boundary point k = (0.5, 0, −0.5) to the zone-boundary point k = (0.5, −0.5, 0.5). The least direct gap lies at the zone-boundary point k = (0.5, 0, −0.5). Here k is in the reciprocal axes of the conventional cell."]}, "run_times": {"relaxation_and_ground_state": ["The learned potential PET-OMat, first guess at the structure, which DFT may not use (20 atoms): 6 s on 4 vCPUs (AMD EPYC).", "r²SCAN single point, 2 runs (20 atoms): 18 s (120 k-points) and 24 s (36 k-points, spin-polarised) on 16 vCPUs (AMD EPYC).", "r²SCAN single point (20 atoms, 18 k-points): 13 s on 4 vCPUs (AMD EPYC).", "r²SCAN relaxation (20 atoms, 36 k-points, 7 steps): 46 s on 16 vCPUs (AMD EPYC).", "r²SCAN single point with band energies, 2 runs (20 atoms, 36 k-points): 14 s (bands at 51 k-points) and 23 s (bands at 146 k-points) on 16 vCPUs (AMD EPYC).", "r²SCAN+SOC single point with band energies, 2 runs (20 atoms, 18 k-points): 60 s (bands at 14 k-points) and 11 min (with a search for the band edges over many further k-points) on 16 vCPUs (AMD EPYC).", "Together these used 3.9 vCPU-hours."]}}